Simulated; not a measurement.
{"series": "W on Ga's site in GaN, at each charge, as a scatterer of heat", "what_changes": "the charge", "about": "These values are gathered from the members' own records, and the series may have further members that aren't given here. A pair of members is compared in the methods that have both. The methods disagree on it if two put it in opposite orders, each by more than any stated margin, and it's otherwise too close to tell if one is within that margin. Signs are counted likewise. A percentage is null where the mean size is within the margin. Agreement between methods doesn't show that they're right.", "quantities": [{"quantity": "the thermal resistivity that 1e20 defects per cm³ add at 300 K, in m K/kW", "methods_and_checks": ["Each value is from VASP's force constants in that method, our T-matrix for one defect, and phono3py's Boltzmann equation, with our own sum over the three lowest branches. HSE06 and PBEsol take part of their force constants from r²SCAN, so the three aren't independent. Scattering by free carriers is left out, and for dopants that give them the measured added resistivity is typically four times r²SCAN's. For other impurities r²SCAN's is typically off by a factor of 1.6, either way. Both missed our pass mark of 1.5. Defects nearly always lower the conductivity, so the tally of signs says little here."], "members": [{"member": "a charge of +3", "r²SCAN": 7.47, "HSE06": 7.25, "PBEsol": 7.76}, {"member": "a charge of +1", "r²SCAN": 6.59, "HSE06": 6.43, "PBEsol": 7.18}], "agreement": {"all methods": {"on_each_member's_sign": {"agree": 2, "disagree": 0}, "on_each_pair's_order": {"agree": 1, "disagree": 0}}, "HSE06 against r²SCAN": {"on_each_member's_sign": {"agree": 2, "disagree": 0}, "on_each_pair's_order": {"agree": 1, "disagree": 0}, "mean_difference": -0.19, "mean_absolute_difference_as_percent_of_the_mean_size": 2.7, "mean_absolute_difference_in_changes_between_members_as_percent_of_their_mean_size": 6.8}, "PBEsol against r²SCAN": {"on_each_member's_sign": {"agree": 2, "disagree": 0}, "on_each_pair's_order": {"agree": 1, "disagree": 0}, "mean_difference": 0.44, "mean_absolute_difference_as_percent_of_the_mean_size": 6.3, "mean_absolute_difference_in_changes_between_members_as_percent_of_their_mean_size": 34.1}}}, {"quantity": "the fall in the conductivity, as a mean over directions, at 300 K with 1e20 defects per cm³, in per cent", "methods_and_checks": ["Each value is from VASP's force constants in that method, our T-matrix for one defect, and phono3py's Boltzmann equation, with our own sum over the three lowest branches. HSE06 and PBEsol take part of their force constants from r²SCAN, so the three aren't independent. Scattering by free carriers is left out, and for dopants that give them the measured added resistivity is typically four times r²SCAN's. For other impurities r²SCAN's is typically off by a factor of 1.6, either way. Both missed our pass mark of 1.5. Defects nearly always lower the conductivity, so the tally of signs says little here."], "members": [{"member": "a charge of +3", "r²SCAN": 63.8, "HSE06": 63.0, "PBEsol": 63.2}, {"member": "a charge of +1", "r²SCAN": 60.9, "HSE06": 60.1, "PBEsol": 61.3}], "agreement": {"margin": 1.0, "all methods": {"on_each_member's_sign": {"agree": 2, "disagree": 0}, "on_each_pair's_order": {"agree": 1, "disagree": 0}}, "HSE06 against r²SCAN": {"on_each_member's_sign": {"agree": 2, "disagree": 0}, "on_each_pair's_order": {"agree": 1, "disagree": 0}, "mean_difference": -0.8, "mean_absolute_difference_as_percent_of_the_mean_size": 1.3, "mean_absolute_difference_in_changes_between_members_as_percent_of_their_mean_size": 0.0}, "PBEsol against r²SCAN": {"on_each_member's_sign": {"agree": 2, "disagree": 0}, "on_each_pair's_order": {"agree": 1, "disagree": 0}, "mean_difference": -0.1, "mean_absolute_difference_as_percent_of_the_mean_size": 0.8, "mean_absolute_difference_in_changes_between_members_as_percent_of_their_mean_size": 34.5}}}, {"quantity": "the guest's mean stiffness against being moved alone, as a change in per cent from that of the atom that it replaces", "methods_and_checks": ["Each value is from VASP's force constants in that method, our T-matrix for one defect, and phono3py's Boltzmann equation, with our own sum over the three lowest branches. HSE06 and PBEsol take part of their force constants from r²SCAN, so the three aren't independent. Scattering by free carriers is left out, and for dopants that give them the measured added resistivity is typically four times r²SCAN's. For other impurities r²SCAN's is typically off by a factor of 1.6, either way. Both missed our pass mark of 1.5."], "members": [{"member": "a charge of +3", "r²SCAN": 151.0, "HSE06": 162.0, "PBEsol": 154.0}, {"member": "a charge of +1", "r²SCAN": 30.0, "HSE06": 31.0, "PBEsol": 34.0}], "agreement": {"margin": 2.0, "all methods": {"on_each_member's_sign": {"agree": 2, "disagree": 0}, "on_each_pair's_order": {"agree": 1, "disagree": 0}}, "HSE06 against r²SCAN": {"on_each_member's_sign": {"agree": 2, "disagree": 0}, "on_each_pair's_order": {"agree": 1, "disagree": 0}, "mean_difference": 6.0, "mean_absolute_difference_as_percent_of_the_mean_size": 6.6, "mean_absolute_difference_in_changes_between_members_as_percent_of_their_mean_size": 8.3}, "PBEsol against r²SCAN": {"on_each_member's_sign": {"agree": 2, "disagree": 0}, "on_each_pair's_order": {"agree": 1, "disagree": 0}, "mean_difference": 3.5, "mean_absolute_difference_as_percent_of_the_mean_size": 3.9, "mean_absolute_difference_in_changes_between_members_as_percent_of_their_mean_size": 0.8}}}]}